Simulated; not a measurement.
{"series": "The inversion domain boundary of the type IDB* on (1 1 -2 0) in wurtzite crystals", "what_changes": "the crystal", "about": "These values are gathered from the members' own records, and the series may have further members that aren't given here. A pair of members is compared in the methods that have both. The methods disagree on it if two put it in opposite orders, each by more than any stated margin, and it's otherwise too close to tell if one is within that margin. Signs are counted likewise. A percentage is null where the mean size is within the margin. Agreement between methods doesn't show that they're right.", "quantities": [{"quantity": "the fault's energy, in mJ/m²", "methods_and_checks": ["r²SCAN relaxed a member in our DFT code, with plane waves and PAW, and any other functional is a single point on that structure, scaled to its own volume but for HSE06 and TASK. Boundaries of this sort haven't been checked against measurements."], "members": [{"member": "BeO", "r2SCAN": 246.0, "HSE06": 224.0, "PBEsol": 255.0, "LDA": 286.0}, {"member": "BN", "r2SCAN": 926.0, "HSE06": 901.0, "PBEsol": 941.0, "LDA": 999.0}, {"member": "AlN", "r2SCAN": 285.0, "HSE06": 282.0, "PBEsol": 293.0, "LDA": 308.0}, {"member": "SiC", "r2SCAN": 530.0, "HSE06": 540.0, "PBEsol": 545.0, "LDA": 564.0}, {"member": "ZnO", "r2SCAN": 193.0, "HSE06": 173.0, "PBEsol": 187.0, "LDA": 218.0, "r2SCAN in VASP": 220.0}, {"member": "ZnS", "r2SCAN": 182.0, "HSE06": 172.0, "PBEsol": 184.0, "LDA": 211.0}, {"member": "GaN", "r2SCAN": 375.0, "HSE06": 359.0, "PBEsol": 373.0, "LDA": 408.0}, {"member": "GaP", "r2SCAN": 297.0, "HSE06": 289.0, "PBEsol": 283.0, "LDA": 306.0}, {"member": "GaAs", "r2SCAN": 250.0, "HSE06": 245.0, "PBEsol": 234.0, "LDA": 255.0}, {"member": "CdS", "r2SCAN": 122.0, "HSE06": 110.0, "PBEsol": 122.0, "LDA": 144.0}, {"member": "CdSe", "r2SCAN": 110.0, "HSE06": 102.0, "PBEsol": 110.0, "LDA": 129.0}, {"member": "InN", "r2SCAN": 243.0, "HSE06": 227.0, "PBEsol": 240.0, "LDA": 264.0}, {"member": "InP", "r2SCAN": 207.0, "HSE06": 196.0, "PBEsol": 200.0, "LDA": 219.0}, {"member": "InAs", "r2SCAN": 179.0, "HSE06": 171.0, "PBEsol": 169.0, "LDA": 187.0}], "agreement": {"margin": 2.0, "all methods": {"on_each_member's_sign": {"agree": 14, "disagree": 0}, "on_each_pair's_order": {"agree": 83, "disagree": 4, "too_close_to_tell": 4}}, "HSE06 against r2SCAN": {"on_each_member's_sign": {"agree": 14, "disagree": 0}, "on_each_pair's_order": {"agree": 87, "disagree": 1, "too_close_to_tell": 3}, "mean_difference": -11.0, "mean_absolute_difference_as_percent_of_the_mean_size": 4.2, "mean_absolute_difference_in_changes_between_members_as_percent_of_their_mean_size": 5.0}, "PBEsol against r2SCAN": {"on_each_member's_sign": {"agree": 14, "disagree": 0}, "on_each_pair's_order": {"agree": 88, "disagree": 3}, "mean_difference": -0.643, "mean_absolute_difference_as_percent_of_the_mean_size": 2.6, "mean_absolute_difference_in_changes_between_members_as_percent_of_their_mean_size": 5.7}, "LDA against r2SCAN": {"on_each_member's_sign": {"agree": 14, "disagree": 0}, "on_each_pair's_order": {"agree": 87, "disagree": 2, "too_close_to_tell": 2}, "mean_difference": 25.2, "mean_absolute_difference_as_percent_of_the_mean_size": 8.5, "mean_absolute_difference_in_changes_between_members_as_percent_of_their_mean_size": 9.2}}}, {"quantity": "the narrowing of the gap in the repeated cell, in eV", "methods_and_checks": ["Repeating the fault confines an edge that it doesn't bind, which lessens a narrowing or makes it negative. A lone fault has no such part. r²SCAN relaxed a member in our DFT code, with plane waves and PAW, and any other functional is a single point on that structure, scaled to its own volume but for HSE06 and TASK. Against 12 measured falls of an exciton's energy at stacking faults, HSE06's narrowing had a median error of 23% (0.03 eV). It was within 15% for six of seven faults in 4H-SiC and 78% too large for the (4,1) fault, and 31 to 52% too small in GaN, ZnO and GaAs. Other boundaries' levels weren't checked. Cells half as long again moved five narrowings by 0.02 eV (14%) on average, and more than doubled 3C-SiC's, which is polar."], "members": [{"member": "BeO", "HSE06": 0.063, "r2SCAN": 0.07, "TASK": 0.057}, {"member": "BN", "HSE06": 0.031, "r2SCAN": 0.036, "TASK": 0.023}, {"member": "AlN", "HSE06": 0.099, "r2SCAN": 0.103, "TASK": 0.099}, {"member": "SiC", "HSE06": -0.02, "r2SCAN": -0.018, "TASK": -0.022}, {"member": "ZnO", "HSE06": 0.001, "r2SCAN": 0.005, "TASK": 0.004}, {"member": "ZnS", "HSE06": -0.019, "r2SCAN": -0.016, "TASK": -0.021}, {"member": "GaN", "HSE06": -0.01, "r2SCAN": -0.007, "TASK": -0.003}, {"member": "GaP", "HSE06": -0.004, "r2SCAN": 0.0, "TASK": 0.019}, {"member": "GaAs", "HSE06": -0.043, "r2SCAN": -0.04, "TASK": -0.007}, {"member": "CdS", "HSE06": -0.012, "r2SCAN": -0.011, "TASK": -0.014}, {"member": "CdSe", "HSE06": -0.018, "r2SCAN": -0.016, "TASK": -0.017}, {"member": "InN", "HSE06": -0.016, "r2SCAN": -0.008, "TASK": -0.013}, {"member": "InP", "HSE06": -0.033, "r2SCAN": -0.031, "TASK": -0.034}, {"member": "InAs", "HSE06": -0.036, "r2SCAN": -0.028, "TASK": -0.036}], "agreement": {"margin": 0.01, "all methods": {"on_each_member's_sign": {"agree": 9, "disagree": 0, "too_close_to_tell": 5}, "on_each_pair's_order": {"agree": 60, "disagree": 3, "too_close_to_tell": 28}}, "r2SCAN against HSE06": {"on_each_member's_sign": {"agree": 10, "disagree": 0, "too_close_to_tell": 4}, "on_each_pair's_order": {"agree": 68, "disagree": 0, "too_close_to_tell": 23}, "mean_difference": 0.004, "mean_absolute_difference_as_percent_of_the_mean_size": 13.8, "mean_absolute_difference_in_changes_between_members_as_percent_of_their_mean_size": 6.2}, "TASK against HSE06": {"on_each_member's_sign": {"agree": 10, "disagree": 0, "too_close_to_tell": 4}, "on_each_pair's_order": {"agree": 62, "disagree": 2, "too_close_to_tell": 27}, "mean_difference": 0.00371, "mean_absolute_difference_as_percent_of_the_mean_size": 23.2, "mean_absolute_difference_in_changes_between_members_as_percent_of_their_mean_size": 27.6}}}]}